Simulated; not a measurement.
{"formula": "NaYbS2", "space_group": "R-3m", "property": "the band gap in LAK, TASK, mTASK or HLE17, semilocal stand-ins for a hybrid", "method": {"name": "a meta-GGA made for gaps, starting from the crystal as relaxed in r²SCAN", "program": "VASP 6.6.1", "settings": {"functional": "HLE17"}, "run_in": "HLE17", "in_general": "Each meta-GGA is self-consistent on the ground state's structure and magnetic order, without spin–orbit coupling. Against measured gaps, our mean signed errors for s–p semiconductors and for insulators over 4.5 eV were: TASK +0.1 and −0.5 eV, mTASK +0.4 and +0.5, LAK −0.2 and −2.4, HLE17 −0.3 and −1.7, and r²SCAN −0.6 and −2.5. All were low for oxides with empty d shells, and TASK averaged −0.7 in oxides and fluorides. VASP gives the levels, and our own scripts find the band edges. Any check in GPAW calls Libxc through a wrapper of our own for LAK and HLE17, and makes some of its PAW files afresh.", "caveats": ["In an insulator, potentials of this kind put the f levels of Yb too near the Fermi level. So a real gap that involves them usually comes out too small, and is often missing where the shell holds electrons.", "The ground state's runs didn't search the filling of the open d or f shell, so a state of lower energy, perhaps with a gap, may have been missed.", "HLE17's authors scaled its exchange and correlation empirically, partly to match semiconductors' measured band gaps, and this crystal may have been among those used."]}, "notes": ["In an insulator, potentials of this kind put the f levels of Yb too near the Fermi level. So a real gap that involves them usually comes out too small, and is often missing where the shell holds electrons."], "structure": {"cell": {"a": 3.95, "c": 19.53}, "sites": [["Na", "3a", 0, 0, 0], ["Yb", "3b", 0, 0, 0.5], ["S", "6c", 0, 0, 0.2415]], "relaxed_in": "r²SCAN", "starting_structure": "a measured one from the Crystallography Open Database"}, "values": {"band_gap_in_HLE17_in_eV": 0, "excess_of_the_least_direct_gap_over_the_band_gap_in_HLE17_in_eV": null}, "notes_on_the_results": {"notes": ["Band gap in HLE17, by VASP, on the structure and in the magnetic order that r²SCAN gave: none, as the valence and conduction bands overlap, by at least 0.43 eV. It keeps the ground state's symmetry and order of moments, so a gapped state with the orbitals or the charges ordered otherwise would be missed.", "Band gap in r²SCAN itself, by our DFT code in the ground state: none, as the valence and conduction bands overlap, by at least 0.08 eV.", "Moments within atomic spheres in HLE17: Yb 0.27 μB (r²SCAN has 0.76)."]}, "run_times": {"this_calculation": ["VASP, HLE17 ground state and band-edge search, including its r²SCAN start (16 atoms, 60 k-points, spin-polarised): 80 min on 16 vCPUs (Intel Xeon)."]}}